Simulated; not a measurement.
{"formula": "Y2Pt2In", "space_group": "Cmmm", "property": "orbital make-up of the electronic states", "method": {"name": "r²SCAN, with Löwdin's projections of the states", "program": "our DFT code", "known_error": "In our tests on 61 crystals, our DFT code and VASP agreed within 0.05 eV on a centre and 1 point on a share nine times in ten, but another choice of orbitals often changes a share by 10 to 60% of itself, and typically moves a centre by 0.1 eV, or by 0.3 for an early metal's d and 0.7 for a metal's p."}, "notes": ["Our DFT code projects the states on free atoms' orbitals, made orthogonal by Löwdin's method, and our own script averages over energy, so counts and shares are approximate.", "A shell's centre is the mean energy of the middle 80% of its filled states, over all its element's atoms, and its marks are the means around their 10% and 90% points. Its count includes its share of the bonds, so a formally empty shell has one too.", "Energies are from the Fermi level, and states are counted down to −12 eV, or −17 for Y 4d, In 5s and In 5p. A shell may have gaps between its marks, so its centre is a mean and needn't be a level. Weight in a distant band can pull a mark far out, and the centre too.", "Densities of states are of both spins, and are converged to about 5%, except beside narrow peaks and in dips. Those at the Fermi level are averaged over about 0.1 eV, so beside a steep edge they take in its tail.", "The rest of the states lies in shells that aren't named, such as most elements' outer s, or in no orbital, as between the atoms. Most metals' empty p shells aren't projected on, so their neighbours' counts and shares take in part of that weight.", "The d shell of Y is wide enough to take in part of the neighbours' states, so its weight in the filled states and at the Fermi level can be too high.", "These states are calculated without spin–orbit coupling, which would split In 5p and Pt 5d."], "caution": "The crystal's structure or ground state is in some doubt; see the notes after the results.", "values": {"filled_shells": {"Y 4d": {"electrons_per_atom": 2.0, "centre_eV": -2.86, "lower_mark_eV": -5.4, "upper_mark_eV": -0.4}, "Pt 5d": {"electrons_per_atom": 9.0, "centre_eV": -3.53, "lower_mark_eV": -4.8, "upper_mark_eV": -2.0}, "In 5s": {"electrons_per_atom": 1.2, "centre_eV": -5.81, "lower_mark_eV": -7.4, "upper_mark_eV": -2.4}, "In 5p": {"electrons_per_atom": 2.3, "centre_eV": -2.27, "lower_mark_eV": -5.4, "upper_mark_eV": -0.4}}, "states_at_the_fermi_level_per_eV_per_atom": 0.47, "mean_states_per_eV_per_atom_in_ranges_from_the_fermi_level": {"−1.5 to 0 eV": 0.49, "−0.3 to 0 eV": 0.49, "0 to 0.3 eV": 0.52, "0 to 1.5 eV": 0.55}, "shares_at_the_fermi_level_percent": {"Y 4d": 47, "In 5p": 22, "Pt 5d": 13, "In 5s": 1, "the rest": 17}, "states_at_the_fermi_level_per_eV_per_atom_of_its_element": {"Y 4d": 0.56, "Pt 5d": 0.15, "In 5s": 0.026, "In 5p": 0.51}}, "structure": {"cell": {"a": 4.184, "b": 14.761, "c": 3.685}, "sites": [["Y", "4i", 0, 0.1379, 0], ["Pt", "4j", 0, 0.3133, 0.5], ["In", "2c", 0.5, 0, 0.5]], "relaxed_in": "r²SCAN", "starting_structure": "a calculated one from the Alexandria database"}, "ground_state": {"method": "r²SCAN", "program": "our DFT code", "energy_above_hull_meV_per_atom": 62, "magnetic_order": "none"}, "notes_on_the_results": {"notes": ["Within 1.5 eV of the Fermi level the density of states, per eV and atom and averaged over about 0.1 eV, is highest (0.66) at +0.40 eV. Within 1.5 eV of the Fermi level it is lowest (0.39) at −0.80 eV.", "The remaining notes are on the crystal's structure and ground state.", "Another structure of this formula, one built by analogy with a form of Ce₂Pt₂In, in space group P4/mbm, lies 32 meV per atom below the crystal."]}, "run_times": {"this_property": ["Our DFT code, r²SCAN single point with density of states (5 atoms, 810 k-points, 4,608-point k-mesh for the density of states): 25 s on 16 vCPUs (Intel Xeon)."]}}